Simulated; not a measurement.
{"formula": "ScPd2In3", "space_group": "Pmc2_1", "property": "Bader charges", "method": {"name": "r²SCAN, with Bader's analysis of the density", "program": "our DFT code", "known_error": "In our tests on over 100 crystals, our DFT code's and VASP's mean charges of an element differed by 0.01 e in the median, and by about 0.3 e at most, in perchlorates, where our DFT code's match a calculation with all the electrons."}, "notes": ["Sites are numbered by element in the order of the structure's list, and are given only where an element's atoms differ by 0.05 e or more.", "A Bader charge is not an oxidation state: in a salt it's usually smaller, and in an alloy it also counts how the atoms share the space.", "Our own script averages the atoms' charges, and gives any maximum of the density on a bond between two like atoms of a non-metal or metalloid to those atoms.", "Electrons between the atoms, as in an electride, count as an atom's unless the density has a maximum there."], "structure": {"cell": {"a": 3.801, "b": 8.785, "c": 7.168}, "sites": [["Sc", "2a", 0, 0.0628, 0], ["Pd", "2a", 0, 0.4086, 0.2515], ["Pd", "2b", 0.5, 0.108, 0.7193], ["In", "2a", 0, 0.3078, 0.6151], ["In", "2b", 0.5, 0.1879, 0.317], ["In", "2b", 0.5, 0.394, 0.9545]], "relaxed_in": "r²SCAN", "starting_structure": "a calculated one from the Alexandria database"}, "values": {"mean_charges_e": {"Sc": 1.59, "Pd": -1.13, "In": 0.22}, "charges_of_unlike_sites_e": {"Pd1": -0.86, "Pd2": -1.4, "In1": 0.34, "In2": 0.0, "In3": 0.33}, "mean_basin_volumes_Å3": {"Sc": 12.1, "Pd": 22.5, "In": 20.8}}, "ground_state": {"method": "r²SCAN", "program": "our DFT code", "energy_above_hull_meV_per_atom": 59, "magnetic_order": "none"}, "run_times": {"this_property": ["Our DFT code, r²SCAN single point with Bader charges (12 atoms, 360 k-points): 2.4 min on 4 vCPUs (Intel Xeon)."]}}